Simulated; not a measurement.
{"series": "Permittivity and gap: rutile TiO₂ with n times 2 Al for Ti and 1 O vacancy, in the lowest arrangement found, as a (100) film clamped to the lattice of RuO₂", "what_changes": "the share", "about": "These values are gathered from the members' own records, and the series may have further members that aren't given here. A pair of members is compared in the methods that have both. The methods disagree on it if two put it in opposite orders, each by more than any stated margin, and it's otherwise too close to tell if one is within that margin. Signs are counted likewise. A percentage is null where the mean size is within the margin. Agreement between methods doesn't show that they're right.", "quantities": [{"quantity": "1000 over the static permittivity normal to the film", "methods_and_checks": [{"for": ["n = 0"], "about": "DFT in VASP at 0 K, in small ordered cells, from structures that the learned potential PET-MAD proposed. Each functional has its own relaxations. A ferroelectric cell's permittivity is that of one frozen domain. So a dopant or strain that makes it more polar can lower it here, and yet raise it at room temperature, by bringing the Curie point nearer. No such permittivity has a check against measurements. Of the checks against measurements that bear on such cells, r²SCAN+rVV10 passed 1 and missed 3, as the members' records say. Undoped rutile TiO₂ is much too soft here. Its permittivity in r²SCAN+rVV10 is about 270 along a and 440 along c, against a measured 90 and 167 at room temperature, and 115 and 251 at 4 K (Samara and Peercy). So it probably turns polar too readily with strain or dopants. In PBEsol even the stress-free crystal distorts, by its vibration at (½, ½, ¼), which the real one doesn't."}, {"for": ["n = 1 in 16 formula units, Ti₁₄Al₂O₃₁", "n = 1 in 8 formula units, Ti₆Al₂O₁₅"], "about": "DFT in VASP at 0 K, in small ordered cells, from structures that the learned potential PET-MAD proposed. Each functional has its own relaxations. A ferroelectric cell's permittivity is that of one frozen domain. So a dopant or strain that makes it more polar can lower it here, and yet raise it at room temperature, by bringing the Curie point nearer. No such permittivity has a check against measurements. Of the checks against measurements that bear on such cells, r²SCAN+rVV10 passed 1 and missed 4, as the members' records say. It missed the check of changes with doping and alloying. A doped cell is one arrangement in one shape of cell, either of which can decide the sign of a change. Undoped rutile TiO₂ is much too soft here. Its permittivity in r²SCAN+rVV10 is about 270 along a and 440 along c, against a measured 90 and 167 at room temperature, and 115 and 251 at 4 K (Samara and Peercy). So it probably turns polar too readily with strain or dopants. In PBEsol even the stress-free crystal distorts, by its vibration at (½, ½, ¼), which the real one doesn't."}], "members": [{"member": "n = 0", "note": "By formal charges, its ions' shifts give a polarisation in µC/cm² of 32.4 in r²SCAN+rVV10, 37 in PBEsol and 31.2 in the LDA. Its own record lists a doubt.", "r²SCAN+rVV10": 8.0, "PBEsol": 9.7, "LDA": 8.4}, {"member": "n = 1 in 16 formula units, Ti₁₄Al₂O₃₁", "note": "By formal charges, its ions' shifts give a polarisation in µC/cm² of 21.2 in r²SCAN+rVV10, 23.7 in PBEsol and 21.1 in the LDA. Its own record lists a doubt.", "r²SCAN+rVV10": 14.6, "PBEsol": 13.5, "LDA": 14.1}, {"member": "n = 1 in 8 formula units, Ti₆Al₂O₁₅", "note": "As the cell repeats, its added Al atoms form endless sheets of sites under 4.7 Å apart. By formal charges, its ions' shifts give a polarisation in µC/cm² of 17.8 in r²SCAN+rVV10, 19 in PBEsol and 16.9 in the LDA. Its own record lists a doubt.", "r²SCAN+rVV10": 31.7, "PBEsol": 30.8, "LDA": 30.3}], "agreement": {"margin": 0.5, "all methods": {"on_each_member's_sign": {"agree": 3, "disagree": 0}, "on_each_pair's_order": {"agree": 3, "disagree": 0}}, "PBEsol against r²SCAN+rVV10": {"on_each_member's_sign": {"agree": 3, "disagree": 0}, "on_each_pair's_order": {"agree": 3, "disagree": 0}, "mean_difference": -0.1, "mean_absolute_difference_as_percent_of_the_mean_size": 6.8, "mean_absolute_difference_in_changes_between_members_as_percent_of_their_mean_size": 11.8}, "LDA against r²SCAN+rVV10": {"on_each_member's_sign": {"agree": 3, "disagree": 0}, "on_each_pair's_order": {"agree": 3, "disagree": 0}, "mean_difference": -0.5, "mean_absolute_difference_as_percent_of_the_mean_size": 4.2, "mean_absolute_difference_in_changes_between_members_as_percent_of_their_mean_size": 7.6}}}, {"quantity": "1000 over the mean static permittivity", "methods_and_checks": [{"for": ["n = 0"], "about": "DFT in VASP at 0 K, in small ordered cells, from structures that the learned potential PET-MAD proposed. Each functional has its own relaxations. A ferroelectric cell's permittivity is that of one frozen domain. So a dopant or strain that makes it more polar can lower it here, and yet raise it at room temperature, by bringing the Curie point nearer. No such permittivity has a check against measurements. Of the checks against measurements that bear on such cells, r²SCAN+rVV10 passed 1 and missed 3, as the members' records say. Undoped rutile TiO₂ is much too soft here. Its permittivity in r²SCAN+rVV10 is about 270 along a and 440 along c, against a measured 90 and 167 at room temperature, and 115 and 251 at 4 K (Samara and Peercy). So it probably turns polar too readily with strain or dopants. In PBEsol even the stress-free crystal distorts, by its vibration at (½, ½, ¼), which the real one doesn't."}, {"for": ["n = 1 in 16 formula units, Ti₁₄Al₂O₃₁", "n = 1 in 8 formula units, Ti₆Al₂O₁₅"], "about": "DFT in VASP at 0 K, in small ordered cells, from structures that the learned potential PET-MAD proposed. Each functional has its own relaxations. A ferroelectric cell's permittivity is that of one frozen domain. So a dopant or strain that makes it more polar can lower it here, and yet raise it at room temperature, by bringing the Curie point nearer. No such permittivity has a check against measurements. Of the checks against measurements that bear on such cells, r²SCAN+rVV10 passed 1 and missed 4, as the members' records say. It missed the check of changes with doping and alloying. A doped cell is one arrangement in one shape of cell, either of which can decide the sign of a change. Undoped rutile TiO₂ is much too soft here. Its permittivity in r²SCAN+rVV10 is about 270 along a and 440 along c, against a measured 90 and 167 at room temperature, and 115 and 251 at 4 K (Samara and Peercy). So it probably turns polar too readily with strain or dopants. In PBEsol even the stress-free crystal distorts, by its vibration at (½, ½, ¼), which the real one doesn't."}], "members": [{"member": "n = 0", "note": "By formal charges, its ions' shifts give a polarisation in µC/cm² of 32.4 in r²SCAN+rVV10, 37 in PBEsol and 31.2 in the LDA. Its own record lists a doubt.", "r²SCAN+rVV10": 9.6, "PBEsol": 11.8, "LDA": 9.7}, {"member": "n = 1 in 16 formula units, Ti₁₄Al₂O₃₁", "note": "By formal charges, its ions' shifts give a polarisation in µC/cm² of 21.2 in r²SCAN+rVV10, 23.7 in PBEsol and 21.1 in the LDA. Its own record lists a doubt.", "r²SCAN+rVV10": 13.4, "PBEsol": 12.1, "LDA": 12.9}, {"member": "n = 1 in 8 formula units, Ti₆Al₂O₁₅", "note": "As the cell repeats, its added Al atoms form endless sheets of sites under 4.7 Å apart. By formal charges, its ions' shifts give a polarisation in µC/cm² of 17.8 in r²SCAN+rVV10, 19 in PBEsol and 16.9 in the LDA. Its own record lists a doubt.", "r²SCAN+rVV10": 23.5, "PBEsol": 23.9, "LDA": 21.4}], "agreement": {"margin": 0.4, "all methods": {"on_each_member's_sign": {"agree": 3, "disagree": 0}, "on_each_pair's_order": {"agree": 2, "disagree": 0, "too_close_to_tell": 1}}, "PBEsol against r²SCAN+rVV10": {"on_each_member's_sign": {"agree": 3, "disagree": 0}, "on_each_pair's_order": {"agree": 2, "disagree": 0, "too_close_to_tell": 1}, "mean_difference": 0.433, "mean_absolute_difference_as_percent_of_the_mean_size": 8.4, "mean_absolute_difference_in_changes_between_members_as_percent_of_their_mean_size": 25.2}, "LDA against r²SCAN+rVV10": {"on_each_member's_sign": {"agree": 3, "disagree": 0}, "on_each_pair's_order": {"agree": 3, "disagree": 0}, "mean_difference": -0.833, "mean_absolute_difference_as_percent_of_the_mean_size": 5.8, "mean_absolute_difference_in_changes_between_members_as_percent_of_their_mean_size": 15.8}}}, {"quantity": "the permittivity between fields of ±1 MV/cm normal to the film", "methods_and_checks": [{"for": ["n = 0"], "about": "DFT in VASP at 0 K, in small ordered cells, from structures that the learned potential PET-MAD proposed. Each functional has its own relaxations. Of the checks against measurements that bear on such cells, r²SCAN+rVV10 passed none and missed 1, as the members' records say."}, {"for": ["n = 1 in 16 formula units, Ti₁₄Al₂O₃₁", "n = 1 in 8 formula units, Ti₆Al₂O₁₅"], "about": "DFT in VASP at 0 K, in small ordered cells, from structures that the learned potential PET-MAD proposed. Each functional has its own relaxations. Of the checks against measurements that bear on such cells, r²SCAN+rVV10 passed none and missed 1, as the members' records say. A doped cell is one arrangement in one shape of cell, either of which can decide the sign of a change."}], "members": [{"member": "n = 0", "note": "Its own record lists a doubt.", "r²SCAN+rVV10": 128.0, "PBEsol": 105.0, "LDA": 121.0}, {"member": "n = 1 in 16 formula units, Ti₁₄Al₂O₃₁", "note": "Its own record lists a doubt.", "r²SCAN+rVV10": 67.9, "PBEsol": 71.6, "LDA": 69.3}, {"member": "n = 1 in 8 formula units, Ti₆Al₂O₁₅", "note": "As the cell repeats, its added Al atoms form endless sheets of sites under 4.7 Å apart. Its own record lists a doubt.", "r²SCAN+rVV10": 31.7, "PBEsol": 32.5, "LDA": 33.0}], "agreement": {"margin": 3.1, "all methods": {"on_each_member's_sign": {"agree": 3, "disagree": 0}, "on_each_pair's_order": {"agree": 3, "disagree": 0}}, "PBEsol against r²SCAN+rVV10": {"on_each_member's_sign": {"agree": 3, "disagree": 0}, "on_each_pair's_order": {"agree": 3, "disagree": 0}, "mean_difference": -6.17, "mean_absolute_difference_as_percent_of_the_mean_size": 12.1, "mean_absolute_difference_in_changes_between_members_as_percent_of_their_mean_size": 27.7}, "LDA against r²SCAN+rVV10": {"on_each_member's_sign": {"agree": 3, "disagree": 0}, "on_each_pair's_order": {"agree": 3, "disagree": 0}, "mean_difference": -1.43, "mean_absolute_difference_as_percent_of_the_mean_size": 4.3, "mean_absolute_difference_in_changes_between_members_as_percent_of_their_mean_size": 8.7}}}, {"quantity": "the gap, in eV", "methods_and_checks": [{"for": ["n = 0"], "about": "DFT in VASP at 0 K, in small ordered cells, from structures that the learned potential PET-MAD proposed. Each functional has its own relaxations, but for the hybrids and any G₀W₀, which are on the r²SCAN+rVV10 structures. Of the checks against measurements that bear on such cells, HSE06 passed 1 and missed none, as the members' records say."}, {"for": ["n = 1 in 16 formula units, Ti₁₄Al₂O₃₁", "n = 1 in 8 formula units, Ti₆Al₂O₁₅"], "about": "DFT in VASP at 0 K, in small ordered cells, from structures that the learned potential PET-MAD proposed. Each functional has its own relaxations, but for the hybrids and any G₀W₀, which are on the r²SCAN+rVV10 structures. Of the checks against measurements that bear on such cells, HSE06 passed 1 and missed none, as the members' records say. A doped cell is one arrangement in one shape of cell, either of which can decide the sign of a change."}], "members": [{"member": "n = 0", "note": "Its own record lists a doubt.", "r²SCAN+rVV10": 2.42, "PBEsol": 2.08, "LDA": 2.02, "HSE06": 3.59, "dielectric-dependent hybrid": 3.24}, {"member": "n = 1 in 16 formula units, Ti₁₄Al₂O₃₁", "note": "Its own record lists a doubt.", "r²SCAN+rVV10": 2.44, "PBEsol": 2.09, "LDA": 2.02, "HSE06": 3.63, "dielectric-dependent hybrid": 3.44}, {"member": "n = 1 in 8 formula units, Ti₆Al₂O₁₅", "note": "As the cell repeats, its added Al atoms form endless sheets of sites under 4.7 Å apart. Its own record lists a doubt.", "r²SCAN+rVV10": 2.56, "PBEsol": 2.19, "LDA": 2.17, "HSE06": 3.81, "dielectric-dependent hybrid": 3.78}], "agreement": {"margin": 0.02, "all methods": {"on_each_member's_sign": {"agree": 3, "disagree": 0}, "on_each_pair's_order": {"agree": 2, "disagree": 0, "too_close_to_tell": 1}}, "PBEsol against r²SCAN+rVV10": {"on_each_member's_sign": {"agree": 3, "disagree": 0}, "on_each_pair's_order": {"agree": 2, "disagree": 0, "too_close_to_tell": 1}, "mean_difference": -0.353, "mean_absolute_difference_as_percent_of_the_mean_size": 14.3, "mean_absolute_difference_in_changes_between_members_as_percent_of_their_mean_size": 21.4}, "LDA against r²SCAN+rVV10": {"on_each_member's_sign": {"agree": 3, "disagree": 0}, "on_each_pair's_order": {"agree": 2, "disagree": 0, "too_close_to_tell": 1}, "mean_difference": -0.403, "mean_absolute_difference_as_percent_of_the_mean_size": 16.3, "mean_absolute_difference_in_changes_between_members_as_percent_of_their_mean_size": 21.4}, "HSE06 against r²SCAN+rVV10": {"on_each_member's_sign": {"agree": 3, "disagree": 0}, "on_each_pair's_order": {"agree": 2, "disagree": 0, "too_close_to_tell": 1}, "mean_difference": 1.2, "mean_absolute_difference_as_percent_of_the_mean_size": 48.7, "mean_absolute_difference_in_changes_between_members_as_percent_of_their_mean_size": 57.1}, "dielectric-dependent hybrid against r²SCAN+rVV10": {"on_each_member's_sign": {"agree": 3, "disagree": 0}, "on_each_pair's_order": {"agree": 2, "disagree": 0, "too_close_to_tell": 1}, "mean_difference": 1.01, "mean_absolute_difference_as_percent_of_the_mean_size": 41.0, "mean_absolute_difference_in_changes_between_members_as_percent_of_their_mean_size": 285.7}}}]}